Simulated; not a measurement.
{"formula": "Co5Ir", "space_group": "P-62m", "property": "optical response and colour of a metal", "method": {"name": "r²SCAN", "program": "dft", "known_error": "In our tests on 21 metals, its reflectance near 633 nm missed the measured one by 4 percentage points in the median, but by 19 to 28 in copper, TiN and AuAl₂, and in an earlier test by 38 in VN."}, "notes": ["The spectrum is that of independent particles, without local fields or spin–orbit coupling. The free electrons' damping isn't calculated, but taken as 0.1 eV. The transitions between bands are smeared by 0.1 eV, and their lifetimes, which would smooth peaks and dips, are left out.", "A reflectance is a flat surface's at normal incidence, and the colour is that of its mirror reflection in daylight. They and ε are means over polarisations. The film is free-standing and has that mean ε, and the sunlight is AM1.5G. The sphere is far smaller than the wavelength, and a value for a range is a mean over photon energy.", "These are the figures of the magnetic order that is given, and can change much with that order. The plasma energy and colour can be far off if the moments are false.", "The lowest plasmon is taken as the first energy at which ε₁ rises through zero with an ε₂ under 2, or under 5 if that zero is sharp.", "The remaining notes are on the crystal's structure and ground state.", "r²SCAN puts the magnetic metals Cr, Fe and Co too low in energy beside many of their compounds, so one that has been made can seem unstable, most of all where that element is among its competing phases.", "The magnetic orders were compared without spin–orbit coupling, which is strong on Ir, and can change which is lowest.", "r²SCAN can give a metal moments that are too large, or that the real one lacks, and can choose the wrong order."], "structure": {"cell": {"a": 4.399, "c": 4.083}, "sites": [["Co", "2c", "1/3", "2/3", 0], ["Co", "3g", 0.3425, 0, 0.5], ["Ir", "1a", 0, 0, 0]], "relaxed_in": "r²SCAN", "starting_structure": "a calculated one from the Alexandria database"}, "values": {"unscreened_plasma_energy_of_free_electrons_eV": 5.35, "polarisation_of_plasmon_and_onset": "none, as they are those of the mean ε", "lowest_plasmon_eV": null, "interband_onset_eV": null, "reflectance_percent": {"450 nm": 66, "550 nm": 68, "633 nm": 66, "650 nm": 66}, "permittivity_at_633_nm": {"ε1": -4.9, "ε2": 40}, "interband_ε2": {"0.5 eV": 65, "0.75 eV": 34, "1 eV": 33, "1.25 eV": 44, "1.5 eV": 49, "2 eV": 39, "3 eV": 20, "5 eV": 6.2}, "plasmonic_quality_−ε1/ε2_at_633_nm": 0.12, "colour_CIELAB": {"L*": 86, "a*": -1, "b*": 1, "C*": 2}, "sunlight_absorbed_by_an_opaque_piece_percent": 33, "daylight_through_a_10_nm_film_percent": 11, "width_of_hyperbolic_range_eV": 0.0, "absorption_of_a_small_sphere_in_water_um2_per_um3": {"400 to 700 nm": 9.1, "700 to 1350 nm": 3.1}, "mean_interband_ε2_from_800_to_2500_nm": 42}, "ground_state": {"method": "r²SCAN", "program": "dft", "energy_above_hull_meV_per_atom": 17, "magnetic_order": "ferromagnetic"}, "notes_on_the_results": {"notes": ["The free electrons' plasma energy is 5.35 eV (5.4 across c and 5.3 along c). The mean ε₁ first rises through zero at 0.95 eV, but with an ε₂ of 35 that is too damped to count as a plasmon. The mean ε has no plasmon up to 24 eV.", "Up to 8 eV, the mean ε₂ of the transitions between bands has a local peak of 48 at 1.5 eV. It is already over 1 at 0.3 eV, the lowest energy that is looked at, so no onset is given.", "At 633 nm, depending on the polarisation, it reflects 65% across c and 68% along c, a contrast of 2 points by the unrounded values.", "The absorption of a small sphere of it in water has no strong, clear peak between 0.5 and 5 eV, but rises to 84 μm² per μm³ by 5 eV. The sphere's plasmon needs ε₁ near −3.5 and a small ε₂.", "From 0.92 eV to 1.07 eV, ε₁ is negative for one polarisation and positive for another, and that is the widest of several such stretches. But to count as hyperbolic it has to be larger in size than ε₂ in both, and no such range is 0.05 eV wide. Within that stretch it comes nearest at 0.97 eV, where ε is 5.9 + 34i across c and −5.9 + 38i along c."]}, "run_times": {"this_property": ["r²SCAN single point with independent-particle optics (6 atoms, 1,452 k-points, 53 empty bands, spin-polarised): 38 min on 4 vCPUs (AMD EPYC)."]}}